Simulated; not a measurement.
{"property": "hyperfine couplings of a paramagnetic defect, as ESR and ENDOR would see them", "host": "silicon", "formula": "Si", "defect": "vanadium (V, which isn't a vacancy) on a site of Si", "symbol": "V_Si", "charge": 0, "spin_S": "1/2", "method": "Every coupling is calculated by DFT, and not measured, in the plane-wave PAW program VASP 6.6.1 (a patched build), with the tensors as in Szász, Hornos, Marsman and Gali (Phys. Rev. B 88, 075202). Each is under its method's name: the screened hybrid HSE06; DD-PBE0, an unscreened hybrid with a share of 1/ε∞ = 0.089 of exact exchange (with ε∞ from HSE06 in our DFT code); the meta-GGA r²SCAN; or the GGA PBEsol. With less exact exchange a trapped carrier tends to spread further. The cell has 216 sites, on r²SCAN's lattice from our DFT code, with the Γ point alone, a cutoff of 400 eV and the PAW files Si_GW and V_pv. The starting structure and the spin came from an earlier search over sites, shapes and spins, in r²SCAN and HSE06 in our DFT code. HSE06 relaxed it at that spin, aiming at forces under 0.05 eV/Å. Each method was then made self-consistent at that one structure and spin, from HSE06's orbitals. To show the one k-point's error, which is probably smaller in the hybrids, PBEsol was also run on a 2×2×2 Monkhorst–Pack mesh. The contact term includes VASP's perturbative term for the core's polarisation at V, which VASP finds with a GGA's potential in every method. It leaves out the frozen core's polarisation at Si. The calculation is scalar-relativistic, with no spin–orbit coupling, and so has no g shift and no orbital term. It has no vibrations either. Nuclear spins, moments and abundances are from EasySpin's table, after Stone (IAEA INDC(NDS)-0658 and 0650). For V the quadrupole moment is from Stone's later table (INDC(NDS)-0833).", "lab_check": "For transition-metal guests' own nuclei, the method missed its check against 28 measured couplings: HSE06's median error in a coupling's size was 39%, with 8 within 30%. DD-PBE0's was 39%, r²SCAN's 51% and PBEsol's 48%. Even the 16 d³ and d⁵ ions of V to Fe, which have little orbital moment, were all too small in size in HSE06, by 30 to 57%. The 5 d⁷ and d⁸ ions of Co, Ni and Cu, whose orbital term is left out, were all too large, by 15 to 216%. For nuclei other than transition-metal guests' own, the method passed its check against 73 measured couplings of 45 centres: HSE06's median error in a coupling's size was 7%, with 65 within 30%. DD-PBE0's was 7%, r²SCAN's 10% and PBEsol's 19%. HSE06's median error in 16 measured quadrupole couplings' sizes was 8%, and 58 of 71 centres had the point group of their source's model. Signs weren't checked, and many of the measured values were read from abstracts or from others' tables. Another 8 measured centres have no finished calculation.", "known_error": "In tests in HSE06 on a few centres, the largest coupling of the atom with the most spin changed by up to 7% in a cell twice as large (5 centres, in SiC, AlN, Si₃N₄ and HfO₂), by up to 3% with a higher cutoff and finer grids (9 centres), and by under 1% when relaxed further (10). In the first two of those tests, weaker couplings changed by up to 11% and 6%. All of those were at the Γ point. For five more centres in smaller cells of InGaZnO₄, In₂O₃ and ZnO, three of them at a mean-value point, the higher cutoff and finer grids changed none by over 4%. In narrower gaps the spin reaches further, and the errors are larger: for Se⁺ in Si, in PBEsol, 512 sites on a mesh changed the nearest Si's coupling by about 20%, and a weaker one by over a factor of two. Each PAW file was tested on a few small radicals or free ions, against all-electron X2C in PySCF in the same functional, with the coupling's operator by our own code. Each isotope below has VASP's error in a for the worst test with s-like spin, and for the worst with pure p or d spin, whose a comes from polarisation alone, where there was such a test. Those errors are percentages of the all-electron HSE06 value, and a positive one lies on the side away from zero. With p or d spin, much of r²SCAN's and PBEsol's difference from HSE06 in a is this error in the core's treatment, so b and the atoms' spins compare the functionals more fairly. The field gradients weren't tested in that way. Quadrupole couplings of B, Zn, Ga, Ge and In may be somewhat off. Searching 47 defects again, with three times the random moves, found a state that was over 0.1 eV lower at 5 of their 154 stable charges (3%), all in oxides.", "definitions": "Couplings are for H = S·A·I, with the state's whole spin S, and include the sign of the isotope's magnetic moment. The isotropic part a is the contact term. The axial part b is half of the dipolar principal value of largest size, so an axial tensor has a + 2b along its axis and a − b across it. At g = 2, 28.0 MHz splits a line by 1 mT. Vzz is the electric field gradient's principal value of largest size, and η is |Vxx − Vyy|/|Vzz|. In the methods other than HSE06, b and Vzz are from the principal values whose axes lie nearest to HSE06's. An atom's spin is the net spin, in electrons, of all the space that is nearer to it than to any other atom, so a vacancy's is shared among its neighbours. The parts by angular momentum are those within its PAW sphere, which misses much of a diffuse orbital and can take in some of a neighbour's. Places are in Å from the defect's middle. They and the axes are in the Cartesian frame of the primitive cell below. A small v is a vacancy.", "notes": ["Another state, with S = 3/2, was relaxed too, and in HSE06 lies 0.04 eV above this one, which is too close to tell which is the ground state.", "In PBEsol and PBEsol on the mesh a level is partly filled, or a filled one lies above an empty one, so there the state isn't a gapped ground state at this spin.", "In PBEsol the largest coupling of the atom with the most spin differs between the one k-point and the mesh by 21% of the larger, so the other methods' values may be rough too.", "Spin lies in the d shell of V. Except in high-spin d⁵ and octahedral d³, the missing orbital term can change its couplings by up to a factor of three, or even their sign."], "structure_in_HSE06": {"in_words": "One V lies on a 4-fold site of Si, with 4 Si at 2.45 to 2.46 Å.", "atoms_as_element_x_y_z_spin": ["V 0.00 0.00 0.00 1.68", "Si 1.39 1.39 1.46 -0.10", "Si 1.39 -1.43 -1.42 -0.10", "Si -1.43 1.40 -1.42 -0.10", "Si -1.41 -1.41 1.44 -0.10"]}, "spin_on_all_atoms_by_element": {"HSE06": {"Si": -0.68, "V": 1.68}, "DD-PBE0": {"Si": -0.3, "V": 1.3}, "r²SCAN": {"Si": -0.34, "V": 1.34}, "PBEsol": {"Si": -0.48, "V": 1.49}, "PBEsol on the mesh": {"Si": -0.37, "V": 1.37}}, "isotopes": {"⁵¹V": {"I": "7/2", "γ/2π_MHz/T": 11.213, "Q_barn": -0.052, "natural_abundance_percent": 99.75, "tests_on_radicals": {"with pure d spin": {"all_electron_a_in_HSE06_MHz": -278, "VASP's_error_percent": {"HSE06": 1, "PBEsol": 5}}}}, "²⁹Si": {"I": "1/2", "γ/2π_MHz/T": -8.465, "natural_abundance_percent": 4.6832, "tests_on_radicals": {"with s-like spin": {"all_electron_a_in_HSE06_MHz": -416, "VASP's_error_percent": {"HSE06": 1, "r²SCAN": -5, "PBEsol": 2}}, "with pure p spin": {"all_electron_a_in_HSE06_MHz": -145, "VASP's_error_percent": {"HSE06": 3, "r²SCAN": -15, "PBEsol": 8}}, "VASP's_error_in_b_in_HSE06_percent": -1}}}, "about_the_shells": "No symmetry was imposed on the runs. The approximate point group has those of the crystal's operations that keep the nearby atoms within 0.07 Å (0.2 Å in a flexible network, if its bonds match), and the main spins and their couplings within 15%, in HSE06 or on a mesh if one was run. Spins and tensors are averaged over it, since the supercell and its k-point often have less symmetry than the defect. Where they split like nuclei by more than that, the group found is too low. A shell is the nuclei of one element that lie about as far from the defect's middle and whose principal values match within about 5% of the largest, by symmetry or by chance. Its values are their mean, and its place, neighbours and axis are those of one of them. Only the defect's own atoms, those with the most spin and the most strongly coupled are given, and none that lies nearly as close to the defect's image in the next cell. The values are for one frozen structure, whose spin can be gathered on fewer atoms than ESR finds. A real centre that hops or tunnels between like distortions shows their average, and one on another of the host's sites may differ.", "approximate_point_group": "D2d", "shells": [{"nucleus": "⁵¹V", "count": 1, "role": "the defect's own and the one with the most spin in HSE06", "place_Å": "0.00 0.00 0.00", "neighbours": "4 Si at 2.45 to 2.46 Å", "spin_on_each_atom": {"HSE06": 1.682, "DD-PBE0": 1.296, "r²SCAN": 1.338, "PBEsol": 1.485, "PBEsol on the mesh": 1.372}, "spin_in_its_sphere_in_HSE06": {"s": 0.02, "p": -0.021, "d": 1.574}, "isotropic_a_MHz": {"HSE06": -33.5, "DD-PBE0": -28.3, "PBEsol": -32.0, "PBEsol on the mesh": -29.7}, "core's_part_of_a_in_HSE06_MHz": -424, "axial_b_MHz": {"HSE06": -72.1, "DD-PBE0": -73.1, "r²SCAN": -59.5, "PBEsol on the mesh": -42.9}, "principal_values_in_HSE06_MHz": [-178, 38.6, 38.6], "axis_of_b_in_HSE06": "0.00 0.00 1.00", "quadrupole_coupling_eQVzz/h_MHz": {"HSE06": -6.17, "DD-PBE0": -5.91, "r²SCAN": -5.27, "PBEsol": -2.02, "PBEsol on the mesh": -3.19}, "η_in_HSE06": 0.0}, {"nucleus": "²⁹Si", "count": 4, "place_Å": "1.39 -1.43 -1.42", "from_the_nearest_atom_with_the_most_spin_Å": 2.45, "neighbours": "3 Si at 2.35 Å and 1 V at 2.45 Å", "spin_on_each_atom": {"HSE06": -0.102, "DD-PBE0": -0.042, "r²SCAN": -0.05, "PBEsol": -0.016, "PBEsol on the mesh": -0.023}, "spin_in_its_sphere_in_HSE06": {"s": -0.011, "p": -0.051, "d": 0.004}, "isotropic_a_MHz": {"HSE06": 97.5, "DD-PBE0": 56.1, "r²SCAN": 65.3, "PBEsol": 60.1, "PBEsol on the mesh": 53.9}, "axial_b_MHz": {"HSE06": 12.7, "DD-PBE0": 6.02, "r²SCAN": 6.75, "PBEsol": 4.04, "PBEsol on the mesh": 3.99}, "principal_values_in_HSE06_MHz": [123, 85.5, 84.0], "axis_of_b_in_HSE06": "0.60 -0.60 -0.53"}, {"nucleus": "²⁹Si", "count": 8, "place_Å": "-2.76 -0.02 -2.73", "from_the_nearest_atom_with_the_most_spin_Å": 3.88, "neighbours": "4 Si at 2.35 to 2.36 Å", "spin_on_each_atom": {"HSE06": -0.003, "DD-PBE0": 0.001, "r²SCAN": 0.003, "PBEsol": 0.002, "PBEsol on the mesh": 0.001}, "spin_in_its_sphere_in_HSE06": {"s": 0.001, "d": -0.001}, "isotropic_a_MHz": {"HSE06": -12.4, "DD-PBE0": -16.0, "r²SCAN": -17.8, "PBEsol": -27.2, "PBEsol on the mesh": -19.2}, "axial_b_MHz": {"HSE06": 0.23, "DD-PBE0": 0.23, "r²SCAN": 0.32, "PBEsol": 0.41, "PBEsol on the mesh": 0.24}, "principal_values_in_HSE06_MHz": [-12.8, -12.5, -12.0], "axis_of_b_in_HSE06": "0.90 0.27 -0.33"}, {"nucleus": "²⁹Si", "count": 4, "place_Å": "-4.10 4.07 -1.34", "from_the_nearest_atom_with_the_most_spin_Å": 5.94, "neighbours": "4 Si at 2.36 Å", "spin_on_each_atom": {"HSE06": -0.01, "DD-PBE0": -0.006, "r²SCAN": -0.007, "PBEsol": -0.005, "PBEsol on the mesh": -0.007}, "spin_in_its_sphere_in_HSE06": {"s": -0.001, "p": -0.004}, "isotropic_a_MHz": {"HSE06": 4.73, "DD-PBE0": 2.2, "r²SCAN": 3.57, "PBEsol": 2.16, "PBEsol on the mesh": 2.89}, "axial_b_MHz": {"HSE06": 1.29, "DD-PBE0": 0.72, "r²SCAN": 0.92, "PBEsol": 0.39, "PBEsol on the mesh": 0.65}, "principal_values_in_HSE06_MHz": [7.31, 3.54, 3.33], "axis_of_b_in_HSE06": "0.61 -0.61 0.50"}, {"nucleus": "²⁹Si", "count": 8, "place_Å": "-4.11 -1.38 4.12", "from_the_nearest_atom_with_the_most_spin_Å": 5.98, "neighbours": "4 Si at 2.35 to 2.36 Å", "spin_on_each_atom": {"HSE06": -0.008, "DD-PBE0": -0.004, "r²SCAN": -0.004, "PBEsol": -0.003, "PBEsol on the mesh": -0.004}, "spin_in_its_sphere_in_HSE06": {"s": -0.001, "p": -0.003}, "isotropic_a_MHz": {"HSE06": 5.23, "DD-PBE0": 2.12, "r²SCAN": 2.99, "PBEsol": 2.31, "PBEsol on the mesh": 2.17}, "axial_b_MHz": {"HSE06": 1.01, "DD-PBE0": 0.45, "r²SCAN": 0.46, "PBEsol": 0.25, "PBEsol on the mesh": 0.35}, "principal_values_in_HSE06_MHz": [7.25, 4.28, 4.16], "axis_of_b_in_HSE06": "-0.58 -0.55 0.60"}], "agreement_between_methods": {"about": "Each is against HSE06. The overlap is 1 − Σ|s − s′|/Σ(|s| + |s′|) over all atoms, and is 1 where their spins are the same. The counts and the mean are over the shells above that have a principal value of 5 MHz or more in HSE06, and the mean is of the changes' sizes, in the principal value whose axis lies nearest to that of HSE06's largest.", "DD-PBE0": {"overlap_of_the_atoms'_spins": 0.81, "shells_with_the_same_sign_of_a": "5 of 5", "same_strongest_shell": true, "mean_change_in_the_largest_principal_value_percent": 37}, "r²SCAN": {"overlap_of_the_atoms'_spins": 0.83, "shells_with_the_same_sign_of_a": "4 of 5", "same_strongest_shell": true, "mean_change_in_the_largest_principal_value_percent": 46}, "PBEsol": {"overlap_of_the_atoms'_spins": 0.78, "shells_with_the_same_sign_of_a": "5 of 5", "same_strongest_shell": true, "mean_change_in_the_largest_principal_value_percent": 67}}, "host_crystal": {"space_group": "Fd-3m", "primitive_cell_Å": ["0.0000 2.7221 -2.7221", "-2.7221 -2.7221 0.0000", "0.0000 2.7221 2.7221"], "supercell_matrix": [[-3, -6, -3], [-3, 0, 3], [-3, 0, -3]], "nearest_image_Å": 16.3}, "run_times": ["a rough start in PBEsol or PBEsol+U, an HSE06 relaxation, and the couplings in HSE06 and then in the three other methods, and in PBEsol on a mesh, in VASP (216 atoms): 7,057 s on 32 vCPUs (Intel Xeon).", "a rough start in PBEsol or PBEsol+U and an HSE06 relaxation of the other state, in VASP (216 atoms): 3,558 s on 32 vCPUs (Intel Xeon)."]}